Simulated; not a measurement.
{"series": "Cr through openings in monolayer 1H-NbS₂", "what_changes": "the opening", "about": "These values are gathered from the members' own records, and the series may have further members that aren't given here. A pair of members is compared in the methods that have both. The methods disagree on it if two put it in opposite orders, each by more than any stated margin, and it's otherwise too close to tell if one is within that margin. Signs are counted likewise. A percentage is null where the mean size is within the margin. Agreement between methods doesn't show that they're right.", "quantities": [{"quantity": "the barrier for one neutral atom to pass through, from where it lands on the upper face (0 where it falls into the opening; a low one can hide a deep trap, as it leaves out the energy to get away), in eV", "methods_and_checks": ["Plane-wave PAW DFT in our DFT code, on a neutral, free-standing sheet. r²SCAN+rVV10 (in TaS₂ and NbS₂, rev-vdW-DF2) relaxed the minima and paths, which the learned potential PET-MAD-S 1.6 proposed, and the other functionals are single points at its structures. The barriers are unchecked, as we found no measured one for a metal's passage through a known opening. Against related measurements, mostly on supported sheets or bulk crystals, r²SCAN+rVV10 missed two of our marks. Taking a top under the free atom's energy plus 0.3 eV as passable, it gave 4 of 5 reported outcomes (3 of them inferred with DFT's help), but not the only one that was blocked, Au at bilayer silica. For K on graphene it gave a binding 46% (0.46 eV) stronger, and a height just over 7% lower, than those on graphite, against marks of 25% and 7%. It met our marks on 6 bond lengths in graphene's holes (1.2% off on average; 4 are EXAFS fits of N-doped carbon powders) and on adatoms' sites and magnetism (5 of 6 right, but not Co's site). The search can miss a lower path or minimum. A second one, with other random starts and twice the effort, moved 5 of 58 random cases' barriers by over 0.1 eV: one down by 0.4 eV (53%), and four up by 8 to 14%. Another learned potential led DFT to a barrier over 0.1 eV lower in 2 of 27 (by 4 to 5%), and to such a deeper minimum in 1 of 28 (by 7% of its binding). Cells about twice as large moved 10 barriers by 0.05 eV on average (1.5% of their mean, but 45% of the smallest), and their binding energies by up to 7%, though the cases that depend most on the k-mesh weren't among them. In 4 cases VASP, on the same structures, differed by up to 0.02 eV in the barrier (at most 8%) and up to 0.13 eV in the binding energy (29% of that one)."], "members": [{"member": "no defect", "note": "In rev-vdW-DF2 the cell's moment is 2 μB at the upper landing and 0 at the top, so the barrier assumes that the spin changes freely on the way.", "rev-vdW-DF2": 2.71, "r²SCAN+rVV10": 3.55, "RPBE": 2.86}, {"member": "one S vacancy in the upper face", "note": "In rev-vdW-DF2 the cell's moment is 4 μB at the upper landing and 1 at the top, so the barrier assumes that the spin changes freely on the way.", "rev-vdW-DF2": 2.01, "r²SCAN+rVV10": 2.72, "RPBE": 1.96}, {"member": "two S vacancies, one in each face and as close as they can be", "rev-vdW-DF2": 1.76, "r²SCAN+rVV10": 2.36, "RPBE": 2.01}], "agreement": {"margin": 0.1, "all methods": {"on_each_member's_sign": {"agree": 3, "disagree": 0}, "on_each_pair's_order": {"agree": 2, "disagree": 0, "too_close_to_tell": 1}}, "r²SCAN+rVV10 against rev-vdW-DF2": {"on_each_member's_sign": {"agree": 3, "disagree": 0}, "on_each_pair's_order": {"agree": 3, "disagree": 0}, "mean_difference": 0.717, "mean_absolute_difference_as_percent_of_the_mean_size": 33.2, "mean_absolute_difference_in_changes_between_members_as_percent_of_their_mean_size": 25.3}, "RPBE against rev-vdW-DF2": {"on_each_member's_sign": {"agree": 3, "disagree": 0}, "on_each_pair's_order": {"agree": 2, "disagree": 0, "too_close_to_tell": 1}, "mean_difference": 0.117, "mean_absolute_difference_as_percent_of_the_mean_size": 6.9, "mean_absolute_difference_in_changes_between_members_as_percent_of_their_mean_size": 31.6}}}, {"quantity": "the atom's binding energy in the deepest minimum that was found at the opening with the sheet's atoms in their places, from the free atom (positive where it binds), in eV", "methods_and_checks": ["Plane-wave PAW DFT in our DFT code, on a neutral, free-standing sheet. r²SCAN+rVV10 (in TaS₂ and NbS₂, rev-vdW-DF2) relaxed the minima and paths, which the learned potential PET-MAD-S 1.6 proposed, and the other functionals are single points at its structures. The barriers are unchecked, as we found no measured one for a metal's passage through a known opening. Against related measurements, mostly on supported sheets or bulk crystals, r²SCAN+rVV10 missed two of our marks. Taking a top under the free atom's energy plus 0.3 eV as passable, it gave 4 of 5 reported outcomes (3 of them inferred with DFT's help), but not the only one that was blocked, Au at bilayer silica. For K on graphene it gave a binding 46% (0.46 eV) stronger, and a height just over 7% lower, than those on graphite, against marks of 25% and 7%. It met our marks on 6 bond lengths in graphene's holes (1.2% off on average; 4 are EXAFS fits of N-doped carbon powders) and on adatoms' sites and magnetism (5 of 6 right, but not Co's site). The search can miss a lower path or minimum. A second one, with other random starts and twice the effort, moved 5 of 58 random cases' barriers by over 0.1 eV: one down by 0.4 eV (53%), and four up by 8 to 14%. Another learned potential led DFT to a barrier over 0.1 eV lower in 2 of 27 (by 4 to 5%), and to such a deeper minimum in 1 of 28 (by 7% of its binding). Cells about twice as large moved 10 barriers by 0.05 eV on average (1.5% of their mean, but 45% of the smallest), and their binding energies by up to 7%, though the cases that depend most on the k-mesh weren't among them. In 4 cases VASP, on the same structures, differed by up to 0.02 eV in the barrier (at most 8%) and up to 0.13 eV in the binding energy (29% of that one)."], "members": [{"member": "no defect", "rev-vdW-DF2": 4.03, "r²SCAN+rVV10": 3.41, "RPBE": 3.27}, {"member": "one S vacancy in the upper face", "rev-vdW-DF2": 3.55, "r²SCAN+rVV10": 3.35, "RPBE": 2.91}, {"member": "two S vacancies, one in each face and as close as they can be", "note": "In rev-vdW-DF2 a minimum with an atom of the sheet out of its place lies 0.11 eV deeper.", "rev-vdW-DF2": 3.38, "r²SCAN+rVV10": 3.24, "RPBE": 2.75}], "agreement": {"margin": 0.1, "all methods": {"on_each_member's_sign": {"agree": 3, "disagree": 0}, "on_each_pair's_order": {"agree": 2, "disagree": 0, "too_close_to_tell": 1}}, "r²SCAN+rVV10 against rev-vdW-DF2": {"on_each_member's_sign": {"agree": 3, "disagree": 0}, "on_each_pair's_order": {"agree": 2, "disagree": 0, "too_close_to_tell": 1}, "mean_difference": -0.32, "mean_absolute_difference_as_percent_of_the_mean_size": 8.8, "mean_absolute_difference_in_changes_between_members_as_percent_of_their_mean_size": 73.8}, "RPBE against rev-vdW-DF2": {"on_each_member's_sign": {"agree": 3, "disagree": 0}, "on_each_pair's_order": {"agree": 3, "disagree": 0}, "mean_difference": -0.677, "mean_absolute_difference_as_percent_of_the_mean_size": 18.5, "mean_absolute_difference_in_changes_between_members_as_percent_of_their_mean_size": 20.0}}}]}